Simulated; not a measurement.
{"material": "amorphous Ta₃₉La₂₆Zr₂₂Hf₁₃ oxide", "family": "amorphous high-κ oxides", "design": {"base": "Ta", "second": "Hf", "second_percent": 13, "third": "La", "third_percent": 26, "fourth": "Zr", "fourth_percent": 22, "nitrogen": 0}, "nominal_atomic_percent": {"Hf": 4.24, "La": 8.48, "O": 67.37, "Ta": 12.72, "Zr": 7.18}, "method": "One cell of this glass, which learned potentials quenched from the melt and DFT then relaxed. One cell's values scatter about the glass's. Springs kept the hot anions from pairing. So fast a quench leaves more disorder than a real glass has, and the composition may really crystallise or unmix. VASP then calculated the cells in r²SCAN+rVV10 at one k-point, without spin. A cell counts as relaxed if no force is over 0.15 eV/Å. A learned potential proposes how the ions follow a strain or a field, and directions in which it slides are pinned. That can leave one cell's modulus a fifth too high. The moduli are Voigt's averages, an upper bound. Neighbours are counted within 1.32 times the cation's usual distance to its three nearest anions, and their means are over the cations. The mean bond length averages each kind of bond's median. The formation energy is from the elements' crystals and molecules, whose runs had their own cutoff and k-meshes, with no correction. The electrons' responses are plain r²SCAN's. The spectrum is of independent electrons on a finer mesh, with the empty bands raised by HSE06's shift. Tauc's line is fitted where α is 30,000 to 200,000 per cm, and no gap is given where it ends well below the cells' lowest transitions. The index is at 633 nm, from ε∞ in a finite field, with that spectrum's dispersion.", "check_against_measurements": {"summary": "Against measurements on dense films and bulk glasses of oxides and oxynitrides, this method's mean error, and its root-mean-square error in a change, were: density 1% low and 5% (45 cases); Young's modulus 18% low and 21% (29 cases); index 1% high and 3% (34 cases); dielectric constant κ 3% low and 37% (76 cases); Tauc gap 13% low and 23% (31 cases, and 1 with no value). Over amorphous materials of all sorts, they were 1% high and 2% for 50 bond lengths, and 1% high and 13% for 53 coordination numbers. No formation energy or thermal conductivity was compared.", "properties": {"density": {"bar": "met", "least_change_taken_as_resolved": "12%"}, "Young's modulus": {"bar": "missed, with an error in a change of 21% (23% among films), against a bar of 11% and 64% for predicting no change", "least_change_taken_as_resolved": "26%"}, "refractive index": {"bar": "missed, with an error in a change of 4.1% among films, against a bar of 3.5% and 19% for predicting no change", "least_change_taken_as_resolved": "7%"}, "dielectric constant κ": {"bar": "missed, with an error in a change of 37% (45% among films), against a bar of 15% and 90% for predicting no change", "least_change_taken_as_resolved": "57%"}, "Tauc gap": {"bar": "missed, with an error in a change of 23%, against a bar of 9% and 39% for predicting no change", "least_change_taken_as_resolved": "26%"}, "mean bond length": {"bar": "missed, with an error in a change of 2.7% among films, against a bar of 2% and 22% for predicting no change", "least_change_taken_as_resolved": "4%"}, "mean coordination number": {"bar": "missed, with an error in a change of 13% (15% among films), against a bar of 10% and 69% for predicting no change", "least_change_taken_as_resolved": "17%"}}}, "atoms_in_the_cell": {"Hf": 4, "La": 8, "O": 66, "Ta": 12, "Zr": 8}, "density_g_per_cm3": 7.236, "youngs_modulus_gpa": 106.714, "mean_coordination": 6.5, "mean_bond_length_angstrom": 2.178, "formation_energy_ev_per_atom": -3.489, "static_dielectric_constant": 19.303, "refractive_index": 2.11, "tauc_gap_ev": 5.111, "bulk_modulus_gpa": 93.365, "shear_modulus_gpa": 40.746, "electronic_dielectric_constant": 4.301, "hse06_gap_between_levels_at_gamma_ev": 5.156, "failures": [], "structure_from_the_learned_potential": {"cubic_cell_side_angstrom": 10.997, "positions_angstrom": {"Hf": [[8.138, 3.76, 3.694], [9.81, 9.001, 2.168], [0.626, 3.563, 8.35], [5.544, 1.517, 3.523]], "La": [[0.053, 5.495, 2.624], [10.972, 7.714, 8.436], [8.526, 4.221, 10.974], [4.619, 4.825, 1.715], [2.554, 10.901, 9.32], [4.969, 8.655, 3.616], [8.122, 2.297, 8.052], [4.159, 7.7, 7.448]], "O": [[9.85, 1.137, 5.624], [1.244, 10.625, 4.411], [6.642, 5.768, 0.429], [1.588, 8.399, 6.852], [1.875, 3.511, 9.982], [1.435, 1.667, 2.492], [1.459, 4.023, 3.896], [1.482, 7.634, 10.403], [3.986, 0.488, 7.505], [10.023, 4.417, 4.423], [8.517, 5.386, 2.331], [8.537, 9.5, 6.113], [9.654, 4.438, 8.165], [3.115, 9.858, 0.881], [5.966, 9.37, 7.445], [3.798, 6.668, 5.336], [10.8, 4.565, 0.424], [6.177, 3.738, 4.079], [4.873, 2.968, 7.846], [6.866, 9.788, 9.882], [2.788, 4.195, 6.695], [5.441, 5.615, 7.186], [8.053, 8.149, 3.211], [7.901, 5.606, 5.054], [10.36, 2.133, 9.085], [9.341, 10.561, 0.674], [9.824, 6.689, 6.392], [5.888, 6.395, 3.076], [5.954, 8.393, 1.351], [0.717, 9.961, 1.759], [7.585, 1.626, 3.978], [8.658, 8.167, 8.498], [2.228, 4.449, 1.273], [5.13, 3.551, 10.61], [0.309, 7.578, 1.824], [0.309, 10.041, 9.403], [0.173, 3.607, 6.341], [1.026, 5.578, 8.718], [7.179, 0.52, 6.774], [6.256, 10.565, 4.528], [2.539, 8.715, 3.203], [3.934, 5.74, 9.507], [6.372, 7.612, 5.401], [1.914, 1.901, 7.938], [1.28, 6.497, 4.567], [3.152, 6.852, 1.228], [4.046, 9.465, 5.688], [7.414, 1.939, 10.37], [7.494, 2.987, 1.747], [6.49, 0.537, 1.7], [4.09, 8.987, 9.491], [1.144, 1.023, 10.764], [9.064, 10.637, 3.328], [8.95, 0.074, 8.785], [3.974, 0.137, 3.174], [3.982, 4.614, 4.029], [8.221, 3.392, 6.014], [7.126, 4.346, 8.97], [2.195, 1.913, 5.257], [4.692, 0.649, 10.516], [10.359, 8.41, 4.2], [8.828, 7.761, 0.833], [9.812, 2.43, 3.09], [4.832, 1.579, 5.45], [9.946, 2.022, 0.576], [4.74, 2.471, 1.947]], "Ta": [[7.747, 9.696, 8.235], [2.11, 10.91, 2.806], [3.293, 2.231, 6.699], [2.537, 5.136, 5.044], [10.324, 0.459, 10.199], [8.398, 0.177, 5.086], [5.302, 4.497, 8.774], [1.981, 8.298, 1.146], [7.337, 6.966, 1.675], [5.806, 1.901, 0.361], [9.499, 4.785, 6.28], [5.274, 10.749, 6.258]], "Zr": [[0.312, 2.454, 4.531], [8.598, 1.17, 1.9], [1.249, 8.548, 4.879], [5.735, 5.593, 5.039], [8.407, 7.668, 5.137], [0.977, 2.845, 0.719], [5.205, 9.642, 10.951], [2.143, 5.562, 10.445]]}}, "structure_relaxed_by_dft": {"cubic_cell_side_angstrom": 10.989, "positions_angstrom": {"Hf": [[8.138, 3.762, 3.674], [9.803, 9.001, 2.171], [0.619, 3.561, 8.341], [5.537, 1.542, 3.531]], "La": [[0.049, 5.496, 2.631], [10.957, 7.7, 8.44], [8.521, 4.229, 10.967], [4.607, 4.829, 1.718], [2.531, 10.861, 9.3], [4.983, 8.647, 3.615], [8.114, 2.291, 8.046], [4.169, 7.674, 7.451]], "O": [[9.837, 1.158, 5.623], [1.242, 10.612, 4.411], [6.634, 5.774, 0.419], [1.618, 8.372, 6.885], [1.867, 3.51, 9.973], [1.432, 1.663, 2.489], [1.462, 4.027, 3.879], [1.465, 7.624, 10.404], [3.965, 0.48, 7.496], [10.021, 4.393, 4.421], [8.524, 5.381, 2.319], [8.534, 9.505, 6.11], [9.641, 4.421, 8.162], [3.109, 9.874, 0.896], [5.947, 9.353, 7.442], [3.808, 6.663, 5.318], [10.809, 4.581, 0.412], [6.18, 3.722, 4.074], [4.855, 2.959, 7.844], [6.849, 9.781, 9.879], [2.787, 4.192, 6.699], [5.455, 5.603, 7.176], [8.066, 8.134, 3.208], [7.91, 5.608, 5.042], [10.346, 2.129, 9.075], [9.342, 10.548, 0.682], [9.823, 6.683, 6.399], [5.901, 6.387, 3.066], [5.961, 8.397, 1.356], [0.721, 9.952, 1.746], [7.587, 1.635, 3.962], [8.615, 8.134, 8.47], [2.236, 4.434, 1.269], [5.123, 3.548, 10.597], [0.312, 7.58, 1.84], [0.299, 10.015, 9.393], [0.177, 3.623, 6.333], [1.021, 5.576, 8.706], [7.161, 0.51, 6.779], [6.259, 10.575, 4.526], [2.546, 8.716, 3.202], [3.924, 5.737, 9.488], [6.37, 7.611, 5.386], [1.898, 1.897, 7.941], [1.298, 6.503, 4.555], [3.146, 6.835, 1.231], [4.031, 9.457, 5.672], [7.422, 1.927, 10.377], [7.478, 2.99, 1.74], [6.478, 0.539, 1.703], [4.079, 8.967, 9.493], [1.144, 1.019, 10.748], [9.056, 10.628, 3.329], [8.944, 0.067, 8.777], [3.98, 0.153, 3.179], [3.997, 4.601, 4.035], [8.189, 3.399, 6.015], [7.119, 4.329, 8.969], [2.18, 1.918, 5.249], [4.684, 0.648, 10.492], [10.371, 8.4, 4.216], [8.834, 7.769, 0.826], [9.803, 2.439, 3.068], [4.816, 1.589, 5.452], [9.939, 2.022, 0.572], [4.743, 2.478, 1.943]], "Ta": [[7.727, 9.684, 8.224], [2.122, 10.898, 2.799], [3.286, 2.225, 6.703], [2.537, 5.128, 5.038], [10.311, 0.457, 10.188], [8.378, 0.194, 5.078], [5.291, 4.488, 8.772], [1.976, 8.298, 1.153], [7.333, 6.975, 1.671], [5.797, 1.896, 0.359], [9.484, 4.777, 6.273], [5.261, 10.742, 6.251]], "Zr": [[0.312, 2.451, 4.523], [8.585, 1.169, 1.89], [1.278, 8.549, 4.901], [5.745, 5.593, 5.038], [8.425, 7.675, 5.146], [0.978, 2.835, 0.721], [5.194, 9.642, 10.946], [2.133, 5.556, 10.445]]}}, "run_times": ["melt and quench on the learned potential PET-MAD-S 1.6 (with VASP's single points, to correct its pressure), 6 runs (98 to 102 atoms): 7,442 to 8,157 s each on 4 vCPUs (AMD EPYC).", "r²SCAN+rVV10 relaxation in VASP, 6 runs (98 to 102 atoms): 381 to 1,993 s each on 16 vCPUs (AMD EPYC, Intel Xeon).", "r²SCAN response to a field in VASP, 4 runs (98 to 101 atoms): 2,473 to 5,495 s each on 16 vCPUs (AMD EPYC, Intel Xeon).", "r²SCAN+rVV10 force constants in VASP, 4 runs (98 to 101 atoms): 1,104 to 3,731 s each on 16 vCPUs (AMD EPYC).", "r²SCAN+rVV10 elastic constants in VASP, with no result: 1,996 s on 16 vCPUs (AMD EPYC).", "HSE06 levels in VASP, 4 runs (98 to 101 atoms): 458 to 564 s each on 16 vCPUs (AMD EPYC).", "r²SCAN optical spectrum in VASP, 4 runs (98 to 101 atoms): 993 to 1,176 s each on 16 vCPUs (AMD EPYC).", "r²SCAN response to a field in VASP (again, by damped steps, as the Born charges had missed their sum rule) (98 atoms): 3,459 s on 16 vCPUs (AMD EPYC).", "r²SCAN+rVV10 elastic constants in VASP, 5 runs (98 to 102 atoms): 1,514 to 2,356 s each on 16 vCPUs (AMD EPYC, Intel Xeon)."]}